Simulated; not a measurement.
{"material": "amorphous Al₂O₃", "defect": "Gd in place of Al", "method": "These results are calculated by density functional theory, in the hybrid HSE06 unless a key names another functional. The film is modelled by 6 periodic cells, with no surface, which were chosen from 8 for a low energy and a wide gap. First the learned potential PET-MAD-S 1.6 quenched them from the melt at about 60 K/ps, with springs to keep hot anions from pairing. r²SCAN then aged each by keeping whichever of over 100 local disturbances lowered it, and r²SCAN+rVV10 relaxed it to zero stress. Plain r²SCAN then relaxed its atoms once more. Each site is a random Al atom of a cell. The film only relaxes about the defect, and isn't melted or annealed with it, so an impurity that was there during growth may be bonded otherwise. Our plane-wave PAW DFT code relaxed each charge at fixed volume and spin, first in r²SCAN (500 eV) from distorted starts and from the neighbouring charges' structures, and then in HSE06 (450 eV) from the best of those, at the k-point (¼, ¼, ¼), with Γ too for the band edges. Spin–orbit coupling and zero-point motion are left out. Charged cells have Kumagai and Oba's correction, and vertical levels that of Gake et al., both in our own code, with the film's dielectric constants from perturbation theory in r²SCAN, at Γ in one to three of its cells.", "known_error": "In our tests, mostly on vacancies, H and main-group guests in oxides and nitrides, a site's thermodynamic level in HSE06 moved by 0.05 eV in VASP at the same structures (root mean square), by 0.2 in a cell four times as large, and by 0.2 with 60% more starts, which moved a mean of six sites by 0.1. Most hardly moved, and a few by 1 eV or more. Those starts moved HSE06's vertical levels by 0.4 eV, and formation energies in both HSE06 and r²SCAN by 0.2, apart from two sites in Si₃N₄. Where we compared them, HSE06's gaps of such cells lay from about 1.5 eV under measured ones (SiO₂ and AlN) to about 1 over (Nb₂O₅), so whether a level near an edge is in a real film's gap isn't settled.", "check_against_measurements": "In HSE06, eleven vertical levels in amorphous oxides were 0.9 eV from measured absorption, photoemission and detrapping energies (root mean square), which misses our bar of 0.6, though an absorption also has the attraction that these leave out. The error in a change was 1.2 eV, against 2.1 for predicting none. HSE06's thermodynamic levels in two silicate glasses failed against redox potentials in melts: under 80% of pairs were in order, and changes were worse than predicting none. A melt compensates each charge and these cells don't, and the errors follow the defect's charge, by about 1 eV for each unit.", "warnings": ["Where a relaxed state has an unpaired hole on the film's anions, its spin was only tried parallel to the 4f shell's."], "definitions": "A level is the Fermi level at which two relaxed charges are equal in energy, whatever barrier lies between them. A vertical level keeps the atoms of its first charge, and has no attraction between electron and hole. Each method's edges are its own highest filled and lowest empty levels of the same cell with nothing added. They can be tail states, and they and the film's own traps can lie on the miscoordinated atoms that a fast quench leaves. U is the level at which a charge gains an electron less that at which it loses one. It is given only at sites where every carrier is on or beside the defect, and the spin on the Gd changes in both steps with no bond between anions made or broken, so its mean needn't be the difference of the mean levels. A carrier counts as spread if under about half of it lies in a sphere of 15 atoms' volume. So small a cell can't hold a shallow, hydrogen-like state. A state with no unpaired electron is spin-restricted. Each method has its own state of each charge, which is the lowest that it found, except that one with a spread carrier has to be 0.7 eV lower to count, and one with a carrier trapped elsewhere 0.5 eV. Charges that weren't tried can be lower, as the film itself can trap further carriers. A bond is any contact within 0.45 Å of the covalent radii's sum that no third atom bridges at over 80°. Formation energies have the Fermi level at the method's own valence edge, and exchange atoms with hcp Gd and fcc Al. They leave out what the glass itself gained, where undoing the defect shows a gain. If the Gd held all the change, its formal valence would be the charge plus 3. An atom's spin or share is that in its Voronoi cell.", "charges_tried": ["+1", "0", "−1"], "site": "2 of 6", "place_angstrom": [2.23, 0.08, 2.8], "bonds_of_the_Al_that_was_there_in_r2scan": "O at 1.72, O at 1.75, O at 1.79, O at 1.80 Å", "the_host_cells_atoms_by_number_of_bonds_in_r2scan": {"Al": {"4": 15, "5": 23, "6": 6}, "O": {"3": 53, "4": 13}}, "structure_before_relaxing_made_from_the_r2scan_host": {"lattice_angstrom": [[10.613, 0.201, -0.081], [0.205, 10.437, 0.081], [-0.082, 0.079, 10.507]], "positions_angstrom": {"Al1": [0.09, 1.56, 0.84], "Al2": [10.36, 4.73, 2.03], "Al3": [6.08, 9.12, 5.41], "Al4": [9.08, 7.19, 0.72], "Al5": [10.92, 10.19, 6.19], "Al6": [1.1, 4.56, 4.69], "Al7": [6.62, 8.23, 0.24], "Al8": [9.06, 8.56, 5.36], "Al9": [1.17, 6.33, 0.69], "Al10": [4.14, 3.89, 6.07], "Al11": [7.08, 5.2, 1.77], "Al12": [8.58, 2.74, 2.85], "Al13": [2.58, 0.48, 10.49], "Al14": [9.51, 4.34, 10.03], "Al15": [2.22, 7.5, 3.26], "Al16": [2.49, 2.92, 2.47], "Al17": [5.13, 1.25, 6.06], "Al18": [7.21, 7.86, 8.08], "Al19": [0.53, 5.56, 7.91], "Al20": [8.42, 10.6, 7.16], "Al21": [1.73, 3.21, 9.79], "Al22": [7.7, 0.56, 4.2], "Al23": [4.94, 3.39, 0.65], "Al24": [4.23, 6.46, 1.15], "Al25": [4.42, 6.78, 4.52], "Al26": [8.57, 10.39, 1.24], "Al27": [3.4, 0.84, 7.99], "Al28": [3.11, 9.39, 5.75], "Al29": [7.22, 7.48, 3.51], "Al30": [3.38, 5.25, 9.05], "Al31": [4.31, 8.61, 8.99], "Al32": [5.32, 0.55, 1.58], "Al33": [9.28, 2.84, 5.79], "Al34": [1.35, 7.0, 5.89], "Al35": [0.6, 8.96, 0.97], "Al36": [8.89, 1.88, 8.99], "Al37": [0.77, 8.59, 8.83], "Al38": [8.07, 4.79, 7.88], "Al39": [5.87, 0.5, 9.29], "Al40": [1.98, 2.05, 5.36], "Al41": [5.67, 2.74, 3.42], "Al42": [5.21, 6.2, 7.2], "Al43": [8.29, 5.3, 4.63], "O44": [8.32, 8.74, 7.01], "O45": [2.55, 9.13, 3.89], "O46": [5.61, 7.96, 4.1], "O47": [4.9, 7.86, 0.37], "O48": [7.68, 9.16, 4.2], "O49": [2.32, 1.61, 3.64], "O50": [1.3, 4.11, 2.92], "O51": [4.42, 4.56, 7.69], "O52": [2.65, 3.84, 5.13], "O53": [8.09, 3.51, 9.12], "O54": [4.93, 5.49, 5.53], "O55": [3.56, 0.18, 1.6], "O56": [6.92, 5.65, 3.52], "O57": [7.93, 7.68, 9.81], "O58": [6.89, 6.04, 7.9], "O59": [4.64, 10.19, 5.4], "O60": [0.76, 0.08, 1.77], "O61": [8.58, 7.0, 4.72], "O62": [9.1, 1.82, 7.19], "O63": [3.36, 1.94, 6.51], "O64": [9.35, 4.43, 3.54], "O65": [6.83, 9.94, 0.89], "O66": [7.57, 0.63, 8.7], "O67": [8.4, 4.39, 6.17], "O68": [5.33, 2.82, 5.15], "O69": [6.1, 9.01, 8.99], "O70": [10.71, 7.76, 10.08], "O71": [4.14, 6.87, 8.51], "O72": [3.13, 7.54, 5.64], "O73": [3.75, 6.57, 2.88], "O74": [10.49, 2.8, 9.6], "O75": [10.85, 8.54, 5.49], "O76": [1.85, 2.16, 0.93], "O77": [9.48, 8.92, 1.32], "O78": [8.15, 2.31, 4.53], "O79": [1.4, 6.33, 4.22], "O80": [1.78, 4.55, 8.55], "O81": [2.77, 6.14, 10.64], "O82": [0.5, 5.4, 6.19], "O83": [0.35, 2.83, 5.37], "O84": [1.73, 7.82, 1.67], "O85": [5.88, 7.9, 6.69], "O86": [1.59, 0.27, 5.76], "O87": [7.36, 7.29, 1.71], "O88": [10.36, 6.49, 1.81], "O89": [0.6, 4.6, 0.35], "O90": [8.48, 0.91, 2.59], "O91": [5.16, 1.19, 7.84], "O92": [9.6, 5.42, 8.55], "O93": [9.32, 0.88, 0.03], "O94": [9.36, 10.47, 5.44], "O95": [4.26, 3.12, 2.33], "O96": [1.21, 7.22, 7.77], "O97": [6.96, 3.41, 2.33], "O98": [9.81, 3.02, 1.61], "O99": [6.74, 0.37, 5.86], "O100": [2.28, 1.61, 9.1], "O101": [5.49, 5.13, 0.93], "O102": [5.94, 1.0, 3.18], "O103": [5.6, 1.76, 0.26], "O104": [8.56, 5.19, 0.74], "O105": [3.3, 9.5, 7.62], "O106": [3.5, 3.78, 10.14], "O107": [4.25, 10.33, 9.73], "O108": [1.6, 9.6, 10.1], "O109": [10.49, 9.99, 7.86], "Gd110": [2.23, 0.08, 2.8]}}, "gap_in_hse06_ev": 5.55, "gap_in_r2scan_ev": 4.45, "levels": [{"charges": "+1/0", "above_valence_edge_in_hse06_ev": 1.34, "below_conduction_edge_in_hse06_ev": 4.21, "above_valence_edge_in_r2scan_ev": 0.67, "notes_on_hse06": ["Here a carrier lies mainly on the film's atoms beyond the defect's first neighbours at charge +1, in a trap that the film has anyway or that the defect made."]}, {"charges": "0/−1", "above_valence_edge_in_hse06_ev": 5.2, "below_conduction_edge_in_hse06_ev": 0.35, "above_valence_edge_in_r2scan_ev": 4.16, "notes_on_hse06": ["Here a carrier lies mainly on the film's atoms beyond the defect's first neighbours at charge −1, in a trap that the film has anyway or that the defect made."]}], "states_in_hse06": [{"charge": "+1", "unpaired_electrons": 8, "carriers": "some trapped elsewhere in the film", "lowest_of_the_charges_tried_at_fermi_levels": "below 1.34 eV", "formation_energy_in_r2scan_ev": -0.56, "correction_included_in_hse06_ev": 0.4, "bonds_of_the_added_Gd": "O at 2.13, O at 2.23, O at 2.23, O at 2.33, O at 2.51, O at 2.65, O at 2.81 Å", "atoms_with_most_spin": [{"atom": "Gd110", "spin": 6.99}, {"atom": "O72", "spin": 0.78, "from_the_added_atom_angstrom": 4.3, "bonds": "Al at 1.84, Al at 1.86 Å"}, {"atom": "O45", "spin": 0.12, "from_the_added_atom_angstrom": 2.2, "bonds": "Al at 1.75, Al at 1.84, Gd at 2.23 Å"}], "other_minima": [{"uncorrected_energy_over_this_in_hse06_ev": 0.82, "unpaired_electrons": 8}, {"uncorrected_energy_over_this_in_hse06_ev": 1.39, "unpaired_electrons": 8, "carriers": "on or beside the defect"}], "unpaired_electrons_tried_in_either_method": [8], "starts": {"HSE06": 3, "r²SCAN": 14}, "largest_force_ev_per_angstrom": 0.044, "relaxed_positions_of_atoms_that_moved_over_0.15_angstrom": {"Al3": [6.04, 9.22, 5.13], "Al10": [4.13, 4.02, 5.98], "Al13": [2.59, 0.3, 10.66], "Al15": [2.49, 7.05, 3.37], "Al17": [4.92, 1.24, 6.02], "Al18": [7.32, 7.9, 8.24], "Al19": [0.45, 5.4, 7.92], "Al20": [8.21, 10.69, 7.07], "Al24": [4.33, 6.32, 1.01], "Al25": [5.19, 6.36, 3.97], "Al28": [3.71, 8.76, 6.13], "Al29": [7.43, 7.63, 3.38], "Al31": [4.18, 8.6, 9.27], "Al34": [1.14, 6.91, 5.97], "Al35": [0.8, 8.83, 0.97], "Al37": [1.02, 8.48, 8.83], "Al42": [5.05, 6.35, 7.11], "O44": [8.17, 8.79, 7.0], "O45": [3.08, 8.27, 4.47], "O46": [5.75, 7.99, 3.81], "O49": [2.47, 1.83, 3.71], "O52": [2.55, 3.86, 5.34], "O55": [3.73, 0.17, 1.65], "O58": [6.83, 6.24, 7.74], "O59": [4.5, 10.19, 5.23], "O60": [1.03, 0.08, 1.24], "O63": [3.2, 1.77, 6.57], "O68": [5.18, 2.81, 5.1], "O70": [10.84, 7.78, 10.18], "O72": [2.93, 7.1, 6.39], "O73": [3.95, 6.2, 2.75], "O76": [1.83, 2.36, 0.95], "O77": [9.65, 8.97, 1.37], "O79": [1.43, 6.22, 4.37], "O82": [0.24, 5.35, 6.2], "O84": [1.87, 7.86, 1.98], "O85": [5.4, 8.06, 6.38], "O86": [1.36, 0.31, 5.38], "O87": [7.52, 7.27, 1.67], "O96": [1.07, 7.05, 7.84], "O99": [6.61, 0.4, 5.75], "O100": [2.2, 1.42, 9.25], "O101": [5.62, 5.06, 0.78], "O106": [3.59, 3.73, 10.0], "O108": [2.18, 9.09, 10.07], "O109": [10.82, 9.95, 7.93], "Gd110": [2.35, -0.27, 3.35]}}, {"charge": "0", "unpaired_electrons": 7, "carriers": "on or beside the defect", "lowest_of_the_charges_tried_at_fermi_levels": "above 1.34 eV and below 5.20 eV", "formation_energy_in_r2scan_ev": 0.11, "bonds_of_the_added_Gd": "O at 2.13, O at 2.18, O at 2.23, O at 2.25, O at 2.40, O at 2.44 Å", "atoms_with_most_spin": [{"atom": "Gd110", "spin": 6.97}], "other_minima": [{"uncorrected_energy_over_this_in_hse06_ev": 0.08, "unpaired_electrons": 7}], "unpaired_electrons_tried_in_either_method": [7], "starts": {"HSE06": 2, "r²SCAN": 16}, "largest_force_ev_per_angstrom": 0.037, "relaxed_positions_of_atoms_that_moved_over_0.15_angstrom": {"Al1": [0.07, 1.69, 0.66], "Al2": [10.62, 4.68, 2.14], "Al4": [9.14, 7.24, 0.51], "Al9": [1.26, 6.08, 0.48], "Al10": [4.16, 4.16, 5.87], "Al11": [7.25, 5.23, 1.77], "Al12": [8.58, 2.5, 2.71], "Al15": [1.92, 7.0, 2.98], "Al16": [2.65, 2.88, 2.46], "Al20": [8.24, 10.7, 7.12], "Al23": [5.07, 3.39, 0.56], "Al24": [4.33, 6.34, 1.15], "Al25": [4.08, 6.97, 4.38], "Al28": [3.18, 9.22, 5.8], "Al31": [4.21, 8.57, 9.43], "Al35": [0.71, 8.79, 0.58], "Al36": [8.7, 1.99, 9.0], "Al37": [1.56, 8.83, 8.35], "Al42": [4.99, 6.49, 7.02], "Al43": [8.5, 5.34, 4.7], "O44": [8.32, 8.86, 7.13], "O45": [2.93, 8.43, 4.08], "O47": [4.94, 7.86, 0.55], "O49": [2.56, 1.71, 3.7], "O50": [1.52, 4.03, 3.01], "O51": [4.33, 4.78, 7.51], "O52": [2.55, 3.81, 5.38], "O53": [8.0, 3.66, 9.17], "O54": [4.88, 5.67, 5.3], "O56": [7.18, 5.56, 3.51], "O58": [6.79, 6.14, 7.76], "O60": [0.87, 0.11, 0.86], "O61": [8.49, 7.04, 4.88], "O62": [8.95, 1.84, 7.22], "O63": [3.24, 1.69, 6.52], "O64": [9.85, 4.73, 3.79], "O70": [10.71, 7.5, 10.16], "O71": [4.18, 6.96, 8.63], "O72": [3.26, 7.41, 6.12], "O73": [3.63, 6.35, 2.73], "O77": [9.58, 8.93, 1.09], "O79": [1.7, 6.17, 4.45], "O83": [0.33, 2.65, 5.44], "O84": [1.71, 8.31, 1.89], "O85": [5.86, 8.09, 6.67], "O86": [1.58, 0.04, 5.33], "O88": [11.14, 6.41, 2.01], "O90": [8.62, 0.72, 2.65], "O93": [9.06, 1.17, 0.12], "O95": [4.42, 3.14, 2.24], "O97": [7.11, 3.39, 2.24], "O98": [9.95, 3.0, 1.79], "O101": [5.67, 5.12, 0.88], "O104": [8.86, 5.34, 0.88], "O105": [3.07, 9.53, 7.61], "O106": [3.66, 3.79, 10.0], "O108": [2.18, 9.05, 9.97], "O109": [10.93, 10.1, 7.8], "Gd110": [2.02, -0.28, 2.99]}}, {"charge": "−1", "unpaired_electrons": 8, "carriers": "some trapped elsewhere in the film", "lowest_of_the_charges_tried_at_fermi_levels": "above 5.20 eV", "formation_energy_in_r2scan_ev": 4.27, "correction_included_in_hse06_ev": -0.05, "bonds_of_the_added_Gd": "O at 2.14, O at 2.16, O at 2.26, O at 2.38, O at 2.62, O at 2.92, O at 2.96 Å", "atoms_with_most_spin": [{"atom": "Gd110", "spin": 7.24}, {"atom": "Al35", "spin": 0.37, "from_the_added_atom_angstrom": 3.0, "bonds": "O at 1.78, O at 1.82, O at 1.85, O at 1.97 Å"}], "other_minima": [{"uncorrected_energy_over_this_in_hse06_ev": 0.3, "unpaired_electrons": 8}], "unpaired_electrons_tried_in_either_method": [8], "starts": {"HSE06": 2, "r²SCAN": 18}, "largest_force_ev_per_angstrom": 0.021, "relaxed_positions_of_atoms_that_moved_over_0.15_angstrom": {"Al3": [6.12, 9.23, 5.15], "Al5": [11.04, 10.14, 6.34], "Al13": [2.54, 0.11, 10.58], "Al15": [2.56, 7.11, 3.4], "Al19": [0.45, 5.43, 7.99], "Al21": [1.84, 3.04, 9.74], "Al22": [7.85, 0.6, 4.23], "Al24": [4.3, 6.35, 1.01], "Al25": [5.25, 6.37, 4.0], "Al28": [3.77, 8.73, 6.06], "Al29": [7.51, 7.66, 3.35], "Al31": [4.12, 8.59, 9.23], "Al34": [1.4, 6.92, 6.13], "Al35": [0.46, 8.76, 1.58], "Al37": [0.95, 8.49, 9.01], "Al38": [7.93, 4.88, 7.86], "Al42": [4.83, 6.39, 7.05], "O45": [3.13, 8.43, 4.35], "O46": [5.84, 8.0, 3.83], "O48": [7.83, 9.24, 4.18], "O49": [2.38, 1.87, 3.69], "O50": [1.29, 4.26, 2.94], "O51": [4.31, 4.67, 7.57], "O54": [5.03, 5.48, 5.42], "O58": [6.78, 6.19, 7.71], "O60": [0.95, -0.03, 1.01], "O70": [10.76, 7.95, 10.38], "O71": [4.21, 6.83, 8.74], "O72": [3.14, 7.08, 6.43], "O73": [4.0, 6.23, 2.78], "O75": [10.9, 8.47, 5.69], "O76": [1.76, 2.4, 0.95], "O77": [9.29, 8.94, 1.48], "O79": [1.51, 6.28, 4.43], "O81": [2.75, 5.98, 10.69], "O84": [1.91, 7.71, 1.9], "O85": [5.51, 8.07, 6.4], "O86": [1.39, 0.37, 5.49], "O88": [10.33, 6.61, 1.92], "O89": [0.45, 4.77, 0.35], "O93": [9.17, 1.02, 0.04], "O94": [9.41, 10.42, 5.59], "O96": [1.07, 7.05, 8.03], "O100": [2.19, 1.35, 9.21], "O101": [5.58, 5.06, 0.79], "O106": [3.59, 3.66, 9.97], "O107": [4.38, 10.4, 9.79], "O108": [2.42, 8.93, 9.9], "O109": [10.81, 9.97, 8.04], "Gd110": [2.17, -0.22, 3.32]}}]}